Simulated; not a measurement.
{"formula": "BaPd3Ag2", "space_group": "P6/mmm", "property": "optical response and colour of a metal", "method": {"name": "r²SCAN", "program": "dft", "known_error": "In our tests on 21 metals, its reflectance near 633 nm missed the measured one by 4 percentage points in the median, but by 19 to 28 in copper, TiN and AuAl₂, and in an earlier test by 38 in VN."}, "notes": ["The spectrum is that of independent particles, without local fields or spin–orbit coupling. The free electrons' damping isn't calculated, but taken as 0.1 eV. The transitions between bands are smeared by 0.1 eV, and their lifetimes, which would smooth peaks and dips, are left out.", "A reflectance is a flat surface's at normal incidence, and the colour is that of its mirror reflection in daylight. They and ε are means over polarisations. The film is free-standing and has that mean ε, and the sunlight is AM1.5G. The sphere is far smaller than the wavelength, and a value for a range is a mean over photon energy.", "r²SCAN puts the filled d bands of Ag too high, so any transitions from them begin too low, in a true metal by some tenths of an eV.", "The lowest plasmon is taken as the first energy at which ε₁ rises through zero with an ε₂ under 2, or under 5 if that zero is sharp. The strongest peak of energy loss can lie far higher."], "values": {"unscreened_plasma_energy_of_free_electrons_eV": 3.72, "least_unscreened_plasma_energy_over_polarisations_eV": 3.49, "polarisation_of_plasmon_and_onset": "along c", "lowest_plasmon_eV": 4.94, "interband_onset_eV": null, "width_of_clear_window_above_plasmon_eV": 0.0, "reflectance_percent": {"450 nm": 51, "550 nm": 54, "633 nm": 57, "650 nm": 56}, "permittivity_at_633_nm": {"ε1": -0.76, "ε2": 22}, "interband_ε2": {"0.5 eV": 14, "0.75 eV": 7.3, "1 eV": 13, "1.25 eV": 21, "1.5 eV": 25, "2 eV": 22, "3 eV": 10, "5 eV": 4.9}, "plasmonic_quality_−ε1/ε2_at_633_nm": 0.03, "colour_CIELAB": {"L*": 79, "a*": 2, "b*": 3, "C*": 4}, "sunlight_absorbed_by_an_opaque_piece_percent": 47, "daylight_through_a_10_nm_film_percent": 26, "width_of_hyperbolic_range_eV": 0.0, "absorption_of_a_small_sphere_in_water_um2_per_um3": {"400 to 700 nm": 18, "700 to 1350 nm": 4.5}, "mean_interband_ε2_from_800_to_2500_nm": 16}, "structure": {"cell": {"a": 5.662, "c": 4.419}, "sites": [["Ba", "1a", 0, 0, 0], ["Pd", "3g", 0.5, 0, 0.5], ["Ag", "2c", "1/3", "2/3", 0]], "relaxed_in": "r²SCAN", "starting_structure": "a calculated one from the Alexandria database"}, "ground_state": {"method": "r²SCAN", "program": "dft", "energy_above_hull_meV_per_atom": 4, "magnetic_order": "none"}, "notes_on_the_results": {"notes": ["The free electrons' plasma energy is 3.72 eV (3.5 across c and 4.1 along c). The plasmon is given for light polarised along c, where the crystal conducts best. That polarisation's ε₁ first rises through zero at 0.74 eV, but with an ε₂ of 14 that is too damped to count as a plasmon. The lowest zero that is sharp, or has little loss, is the plasmon at 4.94 eV. By axis, the lowest plasmons are: none under 8 eV (a zero at 0.83 eV is too damped) across c and 4.94 eV (a zero at 0.74 eV is too damped) along c.", "Up to 8 eV, the mean ε₂ of the transitions between bands has a local peak of 25 at 1.5 eV. For light polarised along c, the ε₂ of the transitions between bands is already over 1 at 0.3 eV, the lowest energy that is looked at, so no onset is given. It is over 1 at the plasmon, so no clear window, in which it would stay under 1, opens there.", "At 633 nm, by axis, ε is 2.7 + 22i across c and −7.6 + 23i along c. Depending on the polarisation, it reflects 53% across c and 63% along c, a contrast of 9 points by the unrounded values.", "The absorption of a small sphere of it in water has no strong, clear peak between 0.5 and 5 eV, but rises to 72 μm² per μm³ by 5 eV. The sphere's plasmon needs ε₁ near −3.5 and a small ε₂.", "From 1.71 eV to 2.04 eV, ε₁ is negative for one polarisation and positive for another, and that is the widest of several such stretches. But to count as hyperbolic it has to be larger in size than ε₂ in both, and no such range is 0.05 eV wide. Within that stretch it comes nearest at 1.86 eV, where ε is 5.2 + 22i across c and −6.4 + 27i along c."]}, "run_times": {"this_property": ["r²SCAN single point with independent-particle optics (6 atoms, 640 k-points, 56 empty bands): 15 min on 4 vCPUs (AMD EPYC)."]}}